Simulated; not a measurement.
{"formula": "Ac3ZnFe2O9", "space_group": "P-3m1", "property": "Bader charges", "method": {"name": "r²SCAN+U (U = 2.5 eV on Fe), with Bader's analysis of the density", "program": "our DFT code", "known_error": "In our tests on over 100 crystals, our DFT code's and VASP's mean charges of an element differed by 0.01 e in the median, and by about 0.3 e at most, in perchlorates, where our DFT code's match a calculation with all the electrons."}, "notes": ["A Bader charge is not an oxidation state: in a salt it's usually smaller, and in an alloy it also counts how the atoms share the space.", "Our own script averages the atoms' charges, and gives any maximum of the density on a bond between two like atoms of a non-metal or metalloid to those atoms.", "Electrons between the atoms, as in an electride, count as an atom's unless the density has a maximum there.", "The values leave out spin–orbit coupling.", "The remaining notes are on the crystal's structure and ground state.", "r²SCAN+U can choose the wrong magnetic order, or give one to a crystal that really has none."], "caution": "The crystal's structure or ground state is in some doubt; see the notes after the results.", "structure": {"cell": {"a": 5.613, "c": 6.88}, "sites": [["Zn", "1a", 0, 0, 0], ["Fe", "2d", "1/3", "2/3", 0.3315], ["Ac", "1b", 0, 0, 0.5], ["Ac", "2d", "1/3", "2/3", 0.8377], ["O", "3f", 0.5, 0, 0.5], ["O", "6i", 0.1698, 0.8302, 0.1714]], "relaxed_in": "r²SCAN+U (U = 2.5 eV on Fe)", "starting_structure": "a calculated one from the Alexandria database"}, "values": {"mean_charges_e": {"Zn": 1.4, "Fe": 1.92, "Ac": 2.29, "O": -1.35}, "mean_basin_volumes_Å3": {"Zn": 7.6, "Fe": 6.8, "Ac": 20.0, "O": 11.8}}, "ground_state": {"method": "r²SCAN+U", "program": "our DFT code", "energy_above_hull_meV_per_atom": 12, "magnetic_order": "ferromagnetic"}, "notes_on_the_results": {"notes": ["The remaining notes are on the crystal's structure and ground state.", "The Fe ions lie on a symmetry axis and, by a rough count from the net moment, may have their d level partly filled, and no run started from a Jahn–Teller distortion that alternates from ion to ion. So r²SCAN+U could have missed a gap that needs such a distortion, or an order of the orbitals or charges.", "The ground state's Fermi level lies about 0.7 eV below a gap of about 0.7 eV, with 1 hole between them for every 15 atoms.", "The crystal comes out as a metal with its U, which suits insulators: a U favours moments, and an order of charges or orbitals that would open a gap can be missed."]}, "run_times": {"this_property": ["Our DFT code, r²SCAN+U single point with Bader charges (15 atoms, 525 k-points, spin-polarised): 22 s on 16 vCPUs (AMD EPYC)."]}}